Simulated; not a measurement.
{"formula": "AgBi2InS5", "space_group": "Cmc2_1", "property": "point defect", "of": {"defect": "S vacancy", "site": ["S", "4a", 0, 0.4347, 0.9328]}, "method": {"name": "r²SCAN supercell at one k-point, searched from several starting structures in PBEsol, corrected for its size, and set against HSE06's band edges", "program": "VASP 6.6.1, with our DFT code for the band edges and the permittivity, and pydefect 0.10.1 for the correction", "known_error": "Seven anion vacancies' levels were 0.6 eV from measured ones on average; formation energies were 0.5 eV off for Schottky and Frenkel pairs, nearly all in halides, and a like calculation of neutral oxygen vacancies was 0.8 eV off."}, "notes": ["Only the nearest neighbours are listed, so longer bonds may be left out.", "The remaining notes are on the crystal's structure and ground state.", "r²SCAN puts Cu's and Ag's filled d levels too high, so such a compound's gap is typically 0.6 to 1.1 eV too narrow, and can close.", "With spin–orbit coupling a gap in r²SCAN is usually too narrow, so it needn't be nearer the real one than the gap without."], "caution": "Some of these results are doubtful; see the notes after them.", "values": {"host_band_gap_eV": 1.86, "stable_charges": [2, 0, -2], "transition_levels": [{"charges": "+2/0", "above_valence_band_eV": 0.81, "below_conduction_band_eV": 1.05}, {"charges": "0/-2", "above_valence_band_eV": 1.42, "below_conduction_band_eV": 0.45}], "formation_energy_with_fermi_level_at_valence_band_top_eV": {"+2": -0.88, "0": 0.74, "-1": 2.28, "-2": 3.58}, "formation_energy_with_fermi_level_in_mid_gap_eV": 0.74, "growth_for_these_energies": {"favours_the_defect": "most", "chemical_potentials_from_elements_at_0_K_eV": {"S": -0.69}, "in_equilibrium_with": ["the phases into which the crystal would decompose, in its place", "elemental Ag", "solid AgInS₂ from the Materials Project", "solid AgIn₅S₈ from the Materials Project"]}, "opposite_growth": {"chemical_potentials_from_elements_at_0_K_eV": {"S": 0.0}, "in_equilibrium_with": ["the phases into which the crystal would decompose, in its place", "elemental S"], "adds_to_formation_energy_eV": 0.69}}, "structure": {"cell": {"a": 3.923, "b": 17.691, "c": 12.714}, "sites": [["Ag", "4a", 0, 0.0124, 0], ["Bi", "4a", 0, 0.347, 0.2778], ["Bi", "4a", 0, 0.4047, 0.7338], ["In", "4a", 0, 0.2937, 0.9828], ["S", "4a", 0, 0.0033, 0.6972], ["S", "4a", 0, 0.1453, 0.924], ["S", "4a", 0, 0.2064, 0.329], ["S", "4a", 0, 0.2192, 0.6136], ["S", "4a", 0, 0.4347, 0.9328]], "relaxed_in": "r²SCAN", "starting_structure": "a calculated one from the Alexandria database"}, "ground_state": {"method": "r²SCAN", "program": "our DFT code", "energy_above_hull_meV_per_atom": 46, "magnetic_order": "none"}, "notes_on_the_results": {"notes": ["Charges from +2 to −2 were calculated, in a supercell of 54 atoms whose images lie 10.6 Å apart. There, at one mean-value k-point, away from Γ, VASP relaxed 15 defect structures with PBEsol, and then, with r²SCAN, the best at each charge that the defect held. A relaxation stops, often at its first step in the second functional, once it is predicted to gain under 4 meV more in the first or 8 meV in the second, and that gain is counted. One that runs out of steps may have up to 50 meV left. The size correction (after Kumagai and Oba) uses a static permittivity of 16 to 84 by axis. Of three sites it is on the one that is lowest at a charge of +2, by 0.31 and 0.36 eV in PBEsol. Its other charges were started only there, and on another site its levels may differ. Of the five sites that S has, only three were calculated.", "Aligned by the mean electrostatic potential, HSE06's valence-band top lies 0.47 eV below r²SCAN's, and its conduction-band bottom 0.09 eV above r²SCAN's, whose gap is 1.30 eV with the supercell's settings. These values leave out spin–orbit coupling, which narrows the ground state's gap by 0.33 eV. Unless it is said below, a deep level stays put while those edges move, so its depth changes by that edge's shift.", "The level (+2/0) takes more than one electron at once (negative U), and there the charge +1 lies 0.22 eV higher with its electron self-trapped (and its self-interaction taken out). The level (0/−2) takes more than one electron at once (negative U), and there the charge −1 lies 0.12 eV higher.", "At a charge of +2, its 2 nearest Ag (at first 2.54 Å away) move about 0.5 Å outwards, its nearest In (at first 2.57 Å away) moves about 0.4 Å outwards, and its nearest Bi (at first 2.59 Å away) moves about 0.7 Å outwards. At a charge of 0, its 2 nearest Ag (at first 2.54 Å away) move about 0.75 Å inwards, its nearest In (at first 2.57 Å away) moves about 0.45 Å outwards, and its nearest Bi (at first 2.59 Å away) moves about 0.75 Å inwards. At a charge of −2, one Bi atom nearby moves 1.1 Å towards the site, and then has 3 S at 2.72 to 3.29 Å, 2 Ag at 2.93 Å and 1 In at 3.20 Å.", "These energies put the crystal 46 meV per atom above its competing phases of other formulas, so it is taken as level with them, which narrows the chemical potentials' range or fixes them.", "The following capture's numbers are only for information, and aren't settled, since one of its two states is never stable. At a charge of +1 the defect can capture a hole from the valence-band top, which frees 1.03 eV. The atoms then move, by 7.7 amu^½ Å in mass-weighted distance, and give 0.55 eV to phonons, so the emission peaks at 0.48 eV. Of that relaxation, 0.18 eV is the correction for the cell's size, mostly for the ions' polarisation beyond it. The motion and its forces are only those within the cell. By the forces that set off that motion, the phonons' mean energy is 15 meV, and so the Huang–Rhys factor is 36. That makes the band 0.22 eV wide at half its height in the cold, and 0.40 eV at 300 K. The two states' parabolas cross 0.11 eV up, which is the classical barrier to capture without light. Any error in HSE06's gap passes into these energies. This capture is at the level (+2/+1), 1.03 eV above the valence-band top and 0.84 eV below the conduction-band bottom. That isn't among the levels above, since the state at a charge of +1 misses being stable by 0.22 eV where it comes nearest. In that state the electron traps itself. 52% of its orbital is on one Bi, with 12% in all on two S nearby. The Bi's 5 bonds to S, of 2.64 to 3.14 Å, change by between −0.02 and +0.38 Å. The Bi moves 0.46 Å relative to those neighbours.", "With the Fermi level at the valence-band top, the formation energy is 0.15 eV at a charge of +1. By these runs that charge is never stable.", "With the Fermi level less than 0.44 eV above the valence-band top, or less than 0.08 eV below the conduction-band bottom, its energy is below zero, so it would form until it had pushed the Fermi level back."]}, "run_times": {"this_property": ["Our DFT code, r²SCAN single point (18 atoms, 24 k-points): 15 s on 4 vCPUs (AMD EPYC).", "Our DFT code, HSE06 single point with band energies (18 atoms, 60 k-points, bands at 3 k-points): 4.1 min on 32 vCPUs (Intel Xeon).", "Our DFT code, r²SCAN single point with band energies (18 atoms, 81 k-points, bands at 4 k-points): 27 s on 4 vCPUs (AMD EPYC).", "Our DFT code, r²SCAN DFPT Γ-point phonons, permittivity and Born charges with their ground state (18 atoms, 81 k-points, further k-points of its own for the field's response): 2.9 min on 16 vCPUs (AMD EPYC).", "Our DFT code, r²SCAN DFPT Γ-point phonons with their ground state (18 atoms, 240 k-points): 4.5 min on 16 vCPUs (AMD EPYC).", "pydefect, finite-size charge corrections, 19 runs: 2 to 5 s each on 4 vCPUs, summing to 54 s.", "Its runs, timed or not, include those on the perfect crystal, and any on an element, but not those behind its hull of competing phases."]}}